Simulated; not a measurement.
{"material": "amorphous La₂Hf₂O₇", "defect": "Si in place of Hf", "method": "These results are calculated by density functional theory, in the hybrid HSE06 unless a key names another functional. The film is modelled by 6 periodic cells, with no surface, which were chosen from 8 for a low energy and a wide gap. First the learned potential PET-MAD-S 1.6 quenched them from the melt at about 80 K/ps, with springs to keep hot anions from pairing. r²SCAN then aged each by keeping whichever of over 100 local disturbances lowered it, and r²SCAN+rVV10 relaxed it to zero stress. Plain r²SCAN then relaxed its atoms once more. Each site is a random Hf atom of a cell. The film only relaxes about the defect, and isn't melted or annealed with it, so an impurity that was there during growth may be bonded otherwise. Our plane-wave PAW DFT code relaxed each charge at fixed volume and spin, first in r²SCAN (500 eV) from distorted starts and from the neighbouring charges' structures, and then in HSE06 (450 eV) from the best of those, at Γ. Spin–orbit coupling and zero-point motion are left out. Charged cells have Kumagai and Oba's correction, and vertical levels that of Gake et al., both in our own code, with the film's dielectric constants from perturbation theory in r²SCAN, at Γ in one to three of its cells.", "known_error": "In our tests, mostly on vacancies, H and main-group guests in oxides and nitrides, a site's thermodynamic level in HSE06 moved by 0.05 eV in VASP at the same structures (root mean square), by 0.2 in a cell four times as large, and by 0.2 with 60% more starts, which moved a mean of six sites by 0.1. Most hardly moved, and a few by 1 eV or more. Those starts moved HSE06's vertical levels by 0.4 eV, and formation energies in both HSE06 and r²SCAN by 0.2, apart from two sites in Si₃N₄. Where we compared them, HSE06's gaps of such cells lay from about 1.5 eV under measured ones (SiO₂ and AlN) to about 1 over (Nb₂O₅), so whether a level near an edge is in a real film's gap isn't settled.", "check_against_measurements": "In HSE06, eleven vertical levels in amorphous oxides were 0.9 eV from measured absorption, photoemission and detrapping energies (root mean square), which misses our bar of 0.6, though an absorption also has the attraction that these leave out. The error in a change was 1.2 eV, against 2.1 for predicting none. HSE06's thermodynamic levels in two silicate glasses failed against redox potentials in melts: under 80% of pairs were in order, and changes were worse than predicting none. A melt compensates each charge and these cells don't, and the errors follow the defect's charge, by about 1 eV for each unit.", "definitions": "A level is the Fermi level at which two relaxed charges are equal in energy, whatever barrier lies between them. A vertical level keeps the atoms of its first charge, and has no attraction between electron and hole. Each method's edges are its own highest filled and lowest empty levels of the same cell with nothing added. They can be tail states, and they and the film's own traps can lie on the miscoordinated atoms that a fast quench leaves. U is the level at which a charge gains an electron less that at which it loses one. It is given only at sites where every carrier is on or beside the defect, and the spin on the Si changes in both steps with no bond between anions made or broken, so its mean needn't be the difference of the mean levels. A carrier counts as spread if under about half of it lies in a sphere of 15 atoms' volume. So small a cell can't hold a shallow, hydrogen-like state. A state with no unpaired electron is spin-restricted. Each method has its own state of each charge, which is the lowest that it found, except that one with a spread carrier has to be 0.7 eV lower to count, and one with a carrier trapped elsewhere 0.5 eV. Charges that weren't tried can be lower, as the film itself can trap further carriers. A bond is any contact within 0.45 Å of the covalent radii's sum that no third atom bridges at over 80°. Formation energies have the Fermi level at the method's own valence edge, and exchange atoms with Si and hcp Hf. They leave out what the glass itself gained, where undoing the defect shows a gain. If the Si held all the change, its formal valence would be the charge plus 4. An atom's spin or share is that in its Voronoi cell.", "charges_tried": ["+1", "0", "−1", "−2"], "site": "4 of 6", "place_angstrom": [9.49, 1.21, 7.01], "bonds_of_the_Hf_that_was_there_in_r2scan": "O at 1.98, O at 2.05, O at 2.10, O at 2.20, O at 2.21, O at 2.22, O at 2.29 Å", "the_host_cells_atoms_by_number_of_bonds_in_r2scan": {"Hf": {"5": 1, "6": 17, "7": 2}, "La": {"6": 4, "7": 8, "8": 8}, "O": {"3": 20, "4": 45, "5": 5}}, "structure_before_relaxing_made_from_the_r2scan_host": {"lattice_angstrom": [[12.115, -0.033, -0.214], [-0.045, 11.335, 0.431], [-0.214, 0.438, 11.78]], "positions_angstrom": {"Hf1": [11.78, 10.47, 8.44], "Hf2": [11.48, 3.93, 7.73], "Hf3": [9.58, 3.86, 5.01], "Hf4": [0.79, 9.04, 11.22], "Hf5": [2.85, 4.09, 6.02], "Hf6": [7.45, 6.61, 6.14], "Hf7": [3.9, 0.92, 6.34], "Hf8": [0.33, 4.53, 2.94], "Hf9": [3.72, 2.42, 3.08], "Hf10": [0.78, 6.91, 5.06], "Hf11": [2.95, 10.09, 8.84], "Hf12": [5.0, 4.72, 8.55], "Hf13": [10.8, 7.06, 7.2], "Hf14": [3.25, 10.85, 0.73], "Hf15": [1.59, 2.28, 0.96], "Hf16": [5.7, 8.06, 9.37], "Hf17": [6.61, 2.56, 7.28], "Hf18": [8.45, 10.87, 1.61], "Hf19": [7.06, 6.31, 0.39], "La20": [6.86, 10.0, 6.96], "La21": [9.32, 9.34, 10.6], "La22": [10.02, 10.01, 4.84], "La23": [6.19, 8.54, 3.3], "La24": [4.07, 7.78, 6.28], "La25": [6.25, 0.02, 9.93], "La26": [6.33, 4.81, 3.33], "La27": [10.46, 1.84, 10.33], "La28": [0.29, 1.5, 4.88], "La29": [9.88, 6.97, 2.95], "La30": [3.67, 7.39, 0.85], "La31": [7.24, 1.2, 3.9], "La32": [8.31, 4.99, 9.38], "La33": [9.49, 2.85, 1.51], "La34": [5.47, 3.1, 11.91], "La35": [1.91, 6.31, 9.0], "La36": [11.8, 10.57, 1.74], "La37": [2.81, 10.19, 4.06], "La38": [11.21, 5.88, 11.34], "La39": [2.29, 2.3, 9.07], "O40": [7.58, 1.0, 8.11], "O41": [5.24, 6.16, 1.79], "O42": [2.29, 2.12, 6.02], "O43": [8.21, 2.67, 5.99], "O44": [6.75, 4.71, 7.19], "O45": [4.05, 3.92, 4.35], "O46": [6.97, 4.8, 12.55], "O47": [9.63, 3.07, 8.34], "O48": [9.87, 9.27, 2.55], "O49": [8.52, 11.35, 6.06], "O50": [7.59, 1.73, 12.24], "O51": [6.16, 7.61, 7.41], "O52": [1.59, 9.38, 1.24], "O53": [10.88, 2.55, 6.19], "O54": [3.54, 2.99, 1.12], "O55": [4.48, 3.05, 7.15], "O56": [9.78, 11.3, 12.07], "O57": [3.11, 10.34, 6.75], "O58": [7.2, 10.55, 3.19], "O59": [10.81, 5.15, 6.13], "O60": [11.02, 7.76, 5.17], "O61": [11.36, 5.74, 8.77], "O62": [7.73, 6.93, 2.14], "O63": [3.67, 7.91, 8.76], "O64": [8.89, 6.51, 7.61], "O65": [11.16, 8.19, 11.64], "O66": [5.08, 9.94, 8.79], "O67": [8.05, 8.41, 5.41], "O68": [10.08, 0.16, 8.59], "O69": [0.92, 4.24, 1.02], "O70": [11.79, 10.57, 10.49], "O71": [5.17, 9.45, 5.15], "O72": [1.14, 8.99, 9.14], "O73": [6.03, 5.98, 9.76], "O74": [3.68, 5.57, 7.15], "O75": [4.15, 9.44, 2.09], "O76": [1.37, 4.11, 7.54], "O77": [9.55, 0.65, 2.72], "O78": [3.93, 0.82, 4.26], "O79": [6.22, 3.16, 9.29], "O80": [11.11, 11.31, 6.64], "O81": [1.38, 11.53, 8.6], "O82": [5.44, 8.06, 11.37], "O83": [8.5, 6.93, 11.04], "O84": [0.31, 10.76, 4.24], "O85": [9.7, 4.05, 11.02], "O86": [10.61, 5.0, 1.75], "O87": [2.54, 0.59, 1.94], "O88": [2.93, 9.93, 10.95], "O89": [0.16, 6.55, 3.17], "O90": [1.44, 4.99, 4.81], "O91": [0.82, 7.02, 7.06], "O92": [1.57, 7.12, 11.24], "O93": [8.52, 5.58, 4.7], "O94": [7.6, 9.7, 0.21], "O95": [7.38, 9.25, 9.27], "O96": [3.92, 0.7, 8.39], "O97": [11.09, 3.34, 3.69], "O98": [11.78, 1.6, 0.8], "O99": [5.69, 2.5, 2.6], "O100": [1.88, 1.43, 11.23], "O101": [4.89, 11.77, 0.14], "O102": [10.6, 8.78, 8.16], "O103": [5.83, 6.6, 4.84], "O104": [2.37, 7.94, 4.63], "O105": [1.59, 2.78, 3.08], "O106": [3.48, 4.38, 9.75], "O107": [12.21, 2.99, 9.39], "O108": [5.9, 1.05, 6.05], "O109": [8.31, 3.3, 3.45], "Si110": [9.49, 1.21, 7.01]}}, "gap_in_hse06_ev": 5.4, "gap_in_r2scan_ev": 4.3, "levels": [{"charges": "+1/0", "above_valence_edge_in_hse06_ev": 0.76, "below_conduction_edge_in_hse06_ev": 4.65, "above_valence_edge_in_r2scan_ev": 0.14, "notes_on_hse06": ["Here a carrier lies mainly on the film's atoms beyond the defect's first neighbours at charge +1, in a trap that the film has anyway or that the defect made."]}, {"charges": "0/−1", "above_valence_edge_in_hse06_ev": 4.64, "below_conduction_edge_in_hse06_ev": 0.76, "above_valence_edge_in_r2scan_ev": 3.8, "notes_on_hse06": ["Here a carrier lies mainly on the film's atoms beyond the defect's first neighbours at charge −1, in a trap that the film has anyway or that the defect made."]}, {"charges": "−1/−2", "above_valence_edge_in_hse06_ev": 4.54, "below_conduction_edge_in_hse06_ev": 0.86, "above_valence_edge_in_r2scan_ev": 3.74, "notes_on_hse06": ["Here a carrier lies mainly on the film's atoms beyond the defect's first neighbours at charge −1, in a trap that the film has anyway or that the defect made."]}, {"charges": "0/−2", "above_valence_edge_in_hse06_ev": 4.59, "below_conduction_edge_in_hse06_ev": 0.81, "above_valence_edge_in_r2scan_ev": 3.77}], "vertical_levels": [{"from_charge": "−2", "to_charge": "−1", "above_valence_edge_in_hse06_ev": 1.48, "below_conduction_edge_in_hse06_ev": 3.92}], "states_in_hse06": [{"charge": "+1", "unpaired_electrons": 1, "carriers": "some trapped elsewhere in the film", "lowest_of_the_charges_tried_at_fermi_levels": "below 0.76 eV", "formation_energy_in_r2scan_ev": 2.11, "correction_included_in_hse06_ev": -0.08, "bonds_of_the_added_Si": "O at 1.61, O at 1.62, O at 1.65, O at 1.65 Å", "atoms_with_most_spin": [{"atom": "O77", "spin": 0.87, "from_the_added_atom_angstrom": 3.1, "bonds": "La at 2.58, La at 2.65, La at 2.69, La at 2.93, La at 3.14 Å"}], "other_minima": [{"uncorrected_energy_over_this_in_hse06_ev": 0.18, "unpaired_electrons": 1}, {"uncorrected_energy_over_this_in_hse06_ev": 0.28, "unpaired_electrons": 1}, {"uncorrected_energy_over_this_in_hse06_ev": 0.36, "unpaired_electrons": 1}], "unpaired_electrons_tried_in_either_method": [1], "starts": {"HSE06": 4, "r²SCAN": 16}, "largest_force_ev_per_angstrom": 0.033, "relaxed_positions_of_atoms_that_moved_over_0.15_angstrom": {"Hf1": [11.8, 10.35, 8.33], "Hf2": [11.31, 3.81, 7.65], "Hf3": [9.46, 3.81, 4.93], "Hf4": [0.67, 8.94, 11.17], "Hf5": [2.72, 4.02, 5.96], "Hf6": [7.43, 6.51, 6.31], "Hf7": [4.15, 1.07, 6.56], "Hf9": [3.86, 2.42, 3.43], "Hf10": [0.78, 7.08, 4.95], "Hf12": [4.85, 4.49, 8.58], "Hf15": [1.86, 2.38, 1.18], "Hf16": [5.52, 8.03, 9.34], "Hf17": [7.35, 2.6, 7.64], "Hf19": [6.9, 6.49, 0.56], "La21": [9.22, 9.02, 10.21], "La22": [9.87, 9.68, 4.68], "La23": [6.26, 8.48, 3.44], "La24": [4.07, 7.57, 6.21], "La25": [6.06, 0.08, 9.76], "La27": [9.93, 1.73, 9.96], "La28": [0.32, 1.51, 4.47], "La29": [10.2, 7.11, 1.8], "La30": [3.59, 7.5, 0.93], "La32": [8.07, 5.15, 9.6], "La33": [9.78, 2.72, 1.53], "La34": [5.6, 3.0, 12.18], "La36": [12.05, 10.8, 1.7], "La37": [3.04, 10.36, 4.35], "La38": [11.45, 5.39, 11.06], "La39": [2.08, 2.26, 9.19], "O40": [7.89, 1.2, 9.02], "O41": [5.32, 6.54, 2.01], "O42": [2.61, 1.98, 5.36], "O43": [8.0, 2.67, 5.74], "O44": [6.7, 4.66, 7.38], "O45": [4.19, 4.07, 4.52], "O46": [6.74, 5.0, 12.54], "O47": [9.25, 3.39, 8.2], "O48": [10.12, 9.48, 2.27], "O49": [8.77, 11.41, 6.12], "O50": [7.46, 1.7, 13.07], "O52": [1.53, 9.3, 1.11], "O53": [10.65, 2.22, 6.07], "O54": [3.75, 3.01, 1.36], "O55": [4.0, 2.98, 7.33], "O56": [9.87, 12.29, 12.59], "O57": [3.14, 10.58, 6.81], "O58": [7.7, 10.34, 3.4], "O59": [10.66, 5.04, 6.16], "O61": [11.49, 5.65, 8.63], "O62": [7.9, 7.13, 2.14], "O63": [3.57, 7.96, 8.66], "O64": [8.87, 6.52, 7.79], "O65": [11.1, 7.85, 11.47], "O67": [8.05, 8.35, 5.58], "O68": [10.25, 0.41, 7.97], "O69": [1.14, 4.24, 0.95], "O70": [11.37, 10.35, 10.35], "O73": [5.76, 6.0, 9.7], "O74": [3.53, 5.49, 7.17], "O76": [1.13, 3.62, 7.29], "O77": [10.04, 0.74, 3.28], "O78": [4.78, 0.89, 4.51], "O79": [6.14, 3.16, 9.45], "O80": [11.32, 11.05, 6.31], "O83": [8.35, 7.04, 11.15], "O84": [0.59, 10.73, 4.08], "O85": [9.57, 3.92, 11.01], "O86": [10.83, 4.91, 1.47], "O87": [2.85, 0.67, 2.2], "O89": [0.18, 6.64, 3.05], "O90": [1.45, 5.18, 4.79], "O93": [8.3, 5.43, 4.84], "O94": [7.99, 9.93, -0.04], "O95": [7.26, 9.2, 9.17], "O96": [3.8, 0.71, 8.62], "O97": [11.16, 3.55, 3.71], "O98": [12.14, 1.75, 1.72], "O99": [5.78, 2.66, 2.81], "O100": [1.74, 1.38, 11.5], "O104": [2.39, 8.12, 4.64], "O105": [1.83, 3.09, 3.2], "O106": [3.2, 4.35, 9.71], "O107": [11.89, 3.0, 9.42], "O108": [6.14, 1.02, 6.95], "O109": [8.42, 3.29, 3.28], "Si110": [10.14, 0.69, 6.39]}}, {"charge": "0", "unpaired_electrons": 0, "lowest_of_the_charges_tried_at_fermi_levels": "above 0.76 eV and below 4.59 eV", "formation_energy_in_r2scan_ev": 2.25, "bonds_of_the_added_Si": "O at 1.61, O at 1.62, O at 1.65, O at 1.65 Å", "other_minima": [{"uncorrected_energy_over_this_in_hse06_ev": 0.38, "unpaired_electrons": 0}], "unpaired_electrons_tried_in_either_method": [0], "starts": {"HSE06": 2, "r²SCAN": 16}, "largest_force_ev_per_angstrom": 0.018, "relaxed_positions_of_atoms_that_moved_over_0.15_angstrom": {"Hf1": [11.81, 10.36, 8.33], "Hf2": [11.32, 3.85, 7.65], "Hf4": [0.66, 8.93, 11.18], "Hf5": [2.72, 4.0, 5.95], "Hf6": [7.43, 6.54, 6.29], "Hf7": [4.15, 1.07, 6.56], "Hf8": [0.47, 4.62, 2.9], "Hf9": [3.91, 2.4, 3.45], "Hf10": [0.77, 7.1, 4.94], "Hf12": [4.86, 4.5, 8.58], "Hf15": [1.92, 2.39, 1.18], "Hf16": [5.54, 8.04, 9.34], "Hf17": [7.35, 2.62, 7.63], "Hf18": [8.63, 10.82, 1.6], "Hf19": [6.88, 6.48, 0.55], "La21": [9.22, 9.05, 10.25], "La22": [9.87, 9.8, 4.62], "La23": [6.25, 8.47, 3.42], "La24": [4.07, 7.55, 6.2], "La25": [6.09, 0.1, 9.75], "La27": [9.95, 1.78, 9.95], "La28": [0.27, 1.49, 4.43], "La29": [10.19, 7.06, 1.8], "La30": [3.58, 7.5, 0.92], "La31": [7.4, 1.24, 3.83], "La32": [8.08, 5.17, 9.59], "La33": [9.87, 2.63, 1.58], "La34": [5.65, 2.98, 12.2], "La36": [12.03, 10.8, 1.73], "La37": [3.06, 10.36, 4.36], "La38": [11.48, 5.35, 11.06], "La39": [2.09, 2.28, 9.18], "O40": [7.91, 1.23, 9.01], "O41": [5.31, 6.53, 2.0], "O42": [2.61, 1.97, 5.38], "O43": [8.01, 2.69, 5.72], "O44": [6.69, 4.66, 7.38], "O45": [4.22, 4.04, 4.53], "O46": [6.72, 5.0, 12.53], "O47": [9.26, 3.43, 8.18], "O48": [10.13, 9.41, 2.2], "O49": [8.73, 11.4, 6.24], "O50": [7.51, 1.71, 13.03], "O52": [1.51, 9.31, 1.11], "O53": [10.64, 2.24, 6.07], "O54": [3.81, 3.01, 1.39], "O55": [3.99, 2.98, 7.35], "O56": [9.93, 12.25, 12.5], "O57": [3.16, 10.57, 6.83], "O58": [7.68, 10.3, 3.36], "O61": [11.49, 5.69, 8.62], "O62": [7.89, 7.08, 2.15], "O63": [3.58, 7.96, 8.65], "O64": [8.88, 6.52, 7.77], "O65": [11.1, 7.83, 11.46], "O67": [8.03, 8.37, 5.57], "O68": [10.3, 0.44, 8.0], "O69": [1.21, 4.26, 0.95], "O70": [11.38, 10.34, 10.34], "O73": [5.77, 6.0, 9.7], "O74": [3.53, 5.48, 7.17], "O76": [1.13, 3.64, 7.28], "O77": [9.94, 0.65, 3.15], "O78": [4.79, 0.87, 4.54], "O79": [6.14, 3.17, 9.45], "O80": [11.3, 11.07, 6.31], "O83": [8.34, 7.05, 11.16], "O84": [0.63, 10.72, 4.1], "O85": [9.57, 3.93, 11.0], "O86": [10.88, 4.87, 1.46], "O87": [2.9, 0.67, 2.19], "O89": [0.19, 6.63, 3.04], "O90": [1.47, 5.2, 4.78], "O93": [8.32, 5.45, 4.85], "O94": [8.01, 9.95, -0.03], "O95": [7.28, 9.2, 9.16], "O96": [3.81, 0.71, 8.64], "O97": [11.2, 3.54, 3.72], "O98": [12.21, 1.77, 1.68], "O99": [5.84, 2.63, 2.84], "O100": [1.81, 1.41, 11.49], "O104": [2.4, 8.12, 4.64], "O105": [1.87, 3.08, 3.21], "O106": [3.21, 4.37, 9.71], "O107": [11.92, 3.07, 9.43], "O108": [6.13, 1.04, 6.99], "O109": [8.47, 3.35, 3.25], "Si110": [10.13, 0.71, 6.41]}}, {"charge": "−1", "unpaired_electrons": 1, "carriers": "some trapped elsewhere in the film", "formation_energy_in_r2scan_ev": 6.05, "correction_included_in_hse06_ev": 0.25, "bonds_of_the_added_Si": "O at 1.61, O at 1.62, O at 1.65, O at 1.65 Å", "atoms_with_most_spin": [{"atom": "Hf15", "spin": 0.34, "from_the_added_atom_angstrom": 7.0, "bonds": "O at 2.00, O at 2.04, O at 2.08, O at 2.12, O at 2.21, O at 2.37 Å"}, {"atom": "La38", "spin": 0.16, "from_the_added_atom_angstrom": 6.8, "bonds": "O at 2.31, O at 2.33, O at 2.42, O at 2.49, O at 2.58, O at 2.83 Å"}], "other_minima": [{"uncorrected_energy_over_this_in_hse06_ev": 0.66, "unpaired_electrons": 1, "carriers": "on or beside the defect"}, {"uncorrected_energy_over_this_in_hse06_ev": 0.75, "unpaired_electrons": 1, "carriers": "on or beside the defect"}], "unpaired_electrons_tried_in_either_method": [1], "starts": {"HSE06": 3, "r²SCAN": 28}, "largest_force_ev_per_angstrom": 0.017, "relaxed_positions_of_atoms_that_moved_over_0.15_angstrom": {"Hf1": [11.83, 10.36, 8.34], "Hf2": [11.33, 3.81, 7.61], "Hf3": [9.47, 3.83, 4.91], "Hf4": [0.68, 8.92, 11.16], "Hf7": [4.13, 1.07, 6.56], "Hf8": [0.46, 4.65, 2.98], "Hf9": [3.87, 2.38, 3.4], "Hf10": [0.76, 7.12, 4.99], "Hf12": [4.91, 4.51, 8.55], "Hf15": [1.88, 2.5, 1.1], "Hf16": [5.55, 8.03, 9.34], "Hf17": [7.33, 2.61, 7.6], "Hf18": [8.66, 10.83, 1.59], "Hf19": [6.89, 6.47, 0.54], "La21": [9.24, 9.05, 10.24], "La22": [9.89, 9.79, 4.57], "La23": [6.26, 8.47, 3.42], "La24": [4.07, 7.59, 6.22], "La25": [6.09, 0.08, 9.76], "La27": [9.89, 1.74, 9.91], "La28": [0.27, 1.49, 4.4], "La29": [10.18, 7.06, 1.74], "La31": [7.38, 1.23, 3.8], "La32": [8.16, 5.16, 9.59], "La33": [9.87, 2.64, 1.55], "La34": [5.64, 2.99, 12.17], "La36": [12.07, 10.85, 1.65], "La37": [3.06, 10.37, 4.35], "La38": [11.63, 5.29, 11.12], "La39": [2.06, 2.29, 9.3], "O40": [7.87, 1.18, 8.94], "O41": [5.31, 6.51, 2.0], "O42": [2.57, 1.98, 5.43], "O43": [8.0, 2.67, 5.7], "O44": [6.72, 4.68, 7.34], "O45": [4.22, 4.03, 4.5], "O46": [6.74, 4.99, 12.53], "O47": [9.22, 3.41, 8.16], "O48": [10.16, 9.41, 2.16], "O49": [8.75, 11.38, 6.17], "O50": [7.51, 1.71, 12.99], "O52": [1.52, 9.26, 1.12], "O53": [10.64, 2.21, 6.08], "O54": [3.8, 3.01, 1.35], "O55": [4.07, 3.01, 7.3], "O56": [9.95, 12.27, 12.48], "O57": [3.15, 10.56, 6.83], "O58": [7.68, 10.3, 3.33], "O59": [10.68, 5.06, 6.12], "O61": [11.48, 5.6, 8.66], "O62": [7.89, 7.1, 2.13], "O64": [8.88, 6.54, 7.76], "O65": [11.14, 7.81, 11.45], "O68": [10.24, 0.35, 7.98], "O69": [1.33, 4.51, 1.17], "O70": [11.4, 10.34, 10.36], "O73": [5.84, 6.01, 9.7], "O76": [1.18, 3.75, 7.34], "O77": [9.92, 0.64, 3.09], "O78": [4.73, 0.87, 4.52], "O80": [11.32, 11.05, 6.3], "O83": [8.36, 7.06, 11.18], "O84": [0.61, 10.73, 4.05], "O86": [10.9, 4.86, 1.47], "O87": [2.91, 0.67, 2.2], "O90": [1.49, 5.24, 4.81], "O93": [8.3, 5.44, 4.82], "O94": [8.04, 9.98, -0.06], "O96": [3.81, 0.73, 8.64], "O97": [11.17, 3.51, 3.73], "O98": [12.21, 1.84, 1.62], "O99": [5.81, 2.61, 2.81], "O100": [1.76, 1.31, 11.53], "O104": [2.38, 8.14, 4.67], "O105": [1.85, 3.07, 3.23], "O106": [3.29, 4.38, 9.69], "O107": [11.84, 2.75, 9.21], "O108": [6.13, 1.02, 6.92], "O109": [8.45, 3.34, 3.24], "Si110": [10.13, 0.67, 6.4]}}, {"charge": "−2", "unpaired_electrons": 0, "carriers": "on or beside the defect", "lowest_of_the_charges_tried_at_fermi_levels": "above 4.59 eV", "formation_energy_in_r2scan_ev": 9.79, "correction_included_in_hse06_ev": 0.65, "bonds_of_the_added_Si": "O at 1.64, O at 1.66, O at 1.69 Å", "other_minima": [{"uncorrected_energy_over_this_in_hse06_ev": 0.15, "unpaired_electrons": 0}], "unpaired_electrons_tried_in_either_method": [0, 2], "starts": {"HSE06": 2, "r²SCAN": 43}, "largest_force_ev_per_angstrom": 0.049, "relaxed_positions_of_atoms_that_moved_over_0.15_angstrom": {"Hf1": [11.77, 10.33, 8.31], "Hf2": [11.31, 3.7, 7.6], "Hf4": [0.33, 8.78, 11.13], "Hf5": [2.72, 4.0, 5.91], "Hf7": [4.12, 1.04, 6.45], "Hf8": [0.46, 4.63, 2.81], "Hf9": [3.85, 2.39, 3.34], "Hf12": [4.84, 4.47, 8.49], "Hf13": [10.84, 6.98, 7.54], "Hf15": [1.81, 2.38, 1.08], "Hf16": [5.56, 8.01, 9.3], "Hf17": [7.3, 2.55, 7.57], "Hf18": [8.61, 10.89, 1.73], "Hf19": [6.87, 6.5, 0.58], "La21": [9.12, 9.01, 10.55], "La22": [10.04, 9.81, 4.78], "La24": [4.1, 7.62, 6.23], "La25": [6.0, -0.1, 9.92], "La27": [9.81, 1.66, 9.87], "La28": [0.25, 1.54, 4.38], "La29": [10.19, 7.09, 2.41], "La30": [3.55, 7.61, 0.76], "La31": [7.38, 1.29, 3.89], "La32": [8.01, 5.1, 9.51], "La33": [9.84, 2.65, 1.53], "La34": [5.64, 3.02, 12.15], "La36": [11.97, 10.71, 1.7], "La37": [2.99, 10.34, 4.32], "La38": [11.15, 5.69, 11.14], "La39": [2.04, 2.21, 9.09], "O40": [7.74, 1.04, 8.89], "O41": [5.23, 6.59, 1.95], "O42": [2.55, 1.97, 5.31], "O43": [8.0, 2.81, 5.69], "O44": [6.67, 4.66, 7.32], "O45": [4.17, 4.04, 4.45], "O46": [6.65, 5.03, 12.64], "O47": [9.15, 3.33, 8.19], "O48": [10.06, 9.47, 2.33], "O49": [8.72, 11.46, 6.2], "O50": [7.52, 1.8, 12.93], "O52": [1.54, 9.39, 0.79], "O53": [10.63, 2.32, 6.01], "O54": [3.73, 2.96, 1.29], "O55": [4.02, 2.96, 7.25], "O56": [9.93, 12.19, 12.46], "O57": [3.16, 10.52, 6.77], "O58": [7.5, 10.41, 3.37], "O59": [10.62, 5.11, 6.26], "O60": [11.02, 7.66, 4.56], "O61": [11.64, 5.36, 8.72], "O62": [7.84, 7.17, 2.14], "O64": [8.86, 6.58, 7.79], "O65": [10.94, 8.06, 12.05], "O66": [5.05, 9.92, 8.6], "O68": [10.32, 0.43, 7.86], "O69": [0.96, 4.17, 0.8], "O70": [11.21, 10.33, 10.27], "O73": [5.69, 5.97, 9.65], "O74": [3.51, 5.49, 7.12], "O76": [1.15, 3.61, 7.26], "O77": [9.77, 0.68, 3.06], "O78": [4.64, 0.82, 4.39], "O80": [10.81, 9.0, 7.11], "O81": [1.26, 11.51, 8.45], "O83": [8.26, 6.91, 11.08], "O84": [0.45, 10.68, 4.16], "O85": [9.54, 3.93, 10.97], "O86": [10.77, 4.97, 1.59], "O87": [2.75, 0.64, 2.15], "O88": [3.37, 10.11, 10.91], "O89": [0.53, 6.6, 2.92], "O93": [8.37, 5.56, 4.72], "O94": [7.89, 9.95, 0.13], "O96": [3.8, 0.71, 8.52], "O97": [11.2, 3.57, 3.7], "O98": [12.17, 1.66, 1.68], "O99": [5.78, 2.65, 2.79], "O100": [1.79, 1.42, 11.39], "O101": [4.95, 11.79, 0.3], "O102": [10.99, 7.67, 9.49], "O104": [2.37, 8.11, 4.73], "O105": [1.84, 3.11, 3.08], "O106": [3.19, 4.32, 9.63], "O107": [11.83, 2.58, 9.18], "O108": [6.12, 1.06, 6.65], "O109": [8.46, 3.38, 3.24], "Si110": [10.25, 0.69, 6.24]}}]}